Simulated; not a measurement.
{"step": "SiH3I* → SiH3* + I*", "face": "NbSi₂(10-12)", "about": "Part of a network of reactions for the thermal atomic layer deposition of NbSi2 on itself. The slab was cut from the crystal at rev-vdW-DF2's lattice (a = 4.810, c = 6.607 Å), and is 7.6 Å thick, with its lowest 52% of atoms held and Si outermost. In rev-vdW-DF2 it had the lowest surface energy, by only 1 to 3%, of 24 endings of 6 low-index faces that aren't polar, each in its smallest cell, at chemical potentials midway between those of the film's equilibria with its two neighbouring solids. In rev-vdW-DF2's tests of this slab with Cl, CO and an adatom, a finer k-mesh than the energies' moved an energy of adsorption by up to 0.006 eV (0.5%), a wider cell (where the site was the same) by 0.01 eV (1.0%), and more held layers by 0.03 eV (2.5%), where the percentages are of those energies' mean size.", "method": "Plane-wave PAW DFT in our DFT code. rev-vdW-DF2 made the structures and vibrations, from starts that learned potentials proposed, and r²SCAN+rVV10, optB88-vdW and RPBE are single points on those structures. optB88-vdW is close kin to rev-vdW-DF2, so their agreement shows little, and RPBE has no dispersion, so it binds large fragments too weakly. A star marks what is adsorbed. Each fragment is alone in its cell on a clean face, where a film that grows is crowded and rough. Energies are electronic, with no zero-point energy unless they say so. The slab is Nb27Si60, with its lowest 45 atoms held, in a cell of 1.53 nm² by 25 Å, with a dipole correction. Its k-mesh is 2×2 shifted for structures and 3×3 shifted for energies, which are extrapolated from a Gaussian smearing of 0.2 eV. Each energy had a search for lower electronic states. rev-vdW-DF2's also tested for a magnet, and the other methods have spin only where it found one. Wavenumbers are with the slab held still, so by the reduced mass the stretch of a bond to one of its atoms is too low, by up to about half where that atom is much the lighter. Reactants and products are each at their lowest found, and apart, from runs that aren't among those timed here. For a metal complex that any cycle doses, a whole silane, H2, O2, O3 and N2O, that is only among the forms in which it lands from the gas. Free molecules and solids were relaxed in rev-vdW-DF2 too, in cells and meshes of their own, and each method has one cutoff for them and the slab. Atoms count as bonded within 1.22 times the sum of their covalent radii plus 0.1 Å, and hollows of different stacking aren't told apart.", "search": "The learned potential PET-MAD began 18 scans and 40 guesses with the bonds half made, and refined the lowest, which it also tried at 24 other places. Another learned potential climbed from 32 copies of the lowest tops. DFT tried 4 of the lowest paths, and a lower one may exist. Moves between sites and conformers are taken to be faster than the step. One calculator jumped between all these structures, which is the likely cause of any warning on its trajectory's energy.", "known_errors": ["Against 15 barriers of small molecules on Ru, Rh, Ir and NiAl, derived from measurements (three are those of functionals that match molecular beams, one of them RPBE), the mean absolute error was 0.41 eV (46% of the mean size) in rev-vdW-DF2, 0.50 (55%) in r²SCAN+rVV10, 0.35 (39%) in optB88-vdW and 0.16 (18%) in RPBE. On average rev-vdW-DF2 put the 7 from the gas 0.56 eV (77%) too low, the 5 splittings on the surface 0.29 eV (31%) too low and the 3 recombinations 0.28 eV (22%) too high. In rev-vdW-DF2, 29 differences between them of over 0.2 eV (0.87 on average) were 58% off, and 86% had the right sign. So rev-vdW-DF2 missed our pass mark (0.2 eV and 25%, with differences under 50% off and 85% right in sign). RPBE met it. Trends between faces are barely tested. No measured case had a halogen, a precursor or a large ligand, or was on Mo or a silicide.", "A random 162 steps were searched again on PET-MAD alone, about three times as hard and from another seed. In rev-vdW-DF2 its top was over 0.1 eV lower (about 14% of a typical barrier) in 24, and that much higher in 11. Only 10 of the lower ones were converged saddles that lead to the products, and those were at most 0.5 eV lower.", "As a test of the program alone, VASP made r²SCAN+rVV10 single points on the same structures for 1099 steps of smaller fragments without spin. Its barriers differed from our DFT code's by a mean 0.004 eV (0.6% of their mean size), and by at most 0.03."], "outcome": "The top is a saddle that was converged on DFT's forces, with a negative curvature along its mode. DFT relaxations from its two sides gave the structures before and after it. Those could stop at 0.05 eV/Å, so either may be a shelf and no true minimum.", "top_above_the_reactants_eV": {"rev-vdW-DF2": 0.18, "r²SCAN+rVV10": 0.25, "optB88-vdW": 0.2, "RPBE": 0.32, "range": "0.14 eV, 59% of their mean size (0.07 eV without RPBE)"}, "top_above_the_free_molecule_eV": {"rev-vdW-DF2": -0.33, "r²SCAN+rVV10": -0.28, "optB88-vdW": -0.33, "RPBE": 0.51, "range": "0.84 eV, 232% of their mean size (0.05 eV without RPBE)", "signs": "differ, but only by RPBE's"}, "reaction_energy_eV": {"rev-vdW-DF2": -1.44, "r²SCAN+rVV10": -1.55, "optB88-vdW": -1.35, "RPBE": -1.21, "range": "0.34 eV, 25% of their mean size (0.20 eV without RPBE)", "signs": "agree"}, "rates": {"about": "By transition-state theory, at kT/h over the highest in free energy of the top and the two sides, with no tunnelling, diffusion or count of equivalent paths. Where two fragments meet, a constant is per site, and is to be multiplied by both coverages. The adsorbate's atoms vibrate harmonically on a rigid slab, with imaginary modes and those under 50 cm⁻¹ raised to that, which understates the entropy of what is loosely bound.", "°C": [200, 300, 400], "forward": {"rev-vdW-DF2_zero_point_change_to_the_top_eV": -0.02, "rev-vdW-DF2_prefactor_over_the_top_at_300_°C_per_s": "1.4e+12", "log10_rate_constant_per_s": {"rev-vdW-DF2": [10.5, 10.8, 11.0], "r²SCAN+rVV10": [9.8, 10.2, 10.5], "optB88-vdW": [10.2, 10.6, 10.8], "RPBE": [9.0, 9.6, 10.0], "range": [1.5, 1.2, 1.0], "range_without_RPBE": [0.7, 0.6, 0.5]}}, "backward": {"rev-vdW-DF2_zero_point_change_to_the_top_eV": -0.02, "rev-vdW-DF2_prefactor_over_the_top_at_300_°C_per_s": "2.3e+13", "log10_rate_constant_per_s": {"rev-vdW-DF2": [-3.7, -0.7, 1.4], "r²SCAN+rVV10": [-5.7, -2.3, 0.1], "optB88-vdW": [-3.0, -0.1, 1.9], "RPBE": [-2.7, 0.1, 2.1], "range": [3.0, 2.4, 2.0], "range_without_RPBE": [2.7, 2.2, 1.8]}}, "from_the_gas": {"about": "Of an ideal gas that is trapped at every collision, and then either leaves or takes this step, on 15 sites a nm².", "collisions_per_site_and_s_at_10_Pa": [6400.0, 5800.0, 5400.0], "log10_chance_per_collision": {"rev-vdW-DF2": [-0.4, -0.8, -1.0], "r²SCAN+rVV10": [-0.9, -1.2, -1.4], "optB88-vdW": [-0.5, -0.8, -1.1], "RPBE": [-9.3, -8.1, -7.3], "range": [8.9, 7.3, 6.3], "range_without_RPBE": [0.5, 0.4, 0.4]}}}, "in_rev-vdW-DF2": {"apart": {"SiH3I*": "I to 1 Nb", "I*": "I to 1 Nb and 1 Si", "SiH3*": "Si to 1 Nb and 1 Si; H to 1 Nb"}, "along_the_path": {"before": {"eV_against_the_top_on_the_structures_mesh": -0.09, "parting_Si1–I5_Å": 2.53, "bonded": "I to 1 Nb"}, "top": {"eV_against_the_top_on_the_structures_mesh": 0.0, "parting_Si1–I5_Å": 2.69, "bonded": "I to 1 Nb"}, "after": {"eV_against_the_top_on_the_structures_mesh": -1.64, "parting_Si1–I5_Å": 4.74, "bonded": "Si to 1 Nb and 1 Si; H to 1 Nb; I to 1 Nb and 1 Si"}}, "at_the_top": {"bonds_to_the_slab_Å": {"I5–Nb(s)": [2.96]}, "own_bonds_Å": {"Si1–H2": 1.5, "Si1–H3": 1.5, "Si1–H4": 1.49, "Si1–I5": 2.69}, "bader_charge_e": -0.11, "bader_charges_e": {"Si1": 2.16, "H2": -0.64, "H3": -0.64, "H4": -0.64, "I5": -0.36}, "work_function_eV": {"clean": 4.98, "with_it": 4.82}, "d_band_centre_of_the_bonded_atoms_when_clean_eV": 0.61, "largest_move_of_a_slab_atom_Å": 0.15, "wavenumbers_cm-1": "112i 34 56 62 96 193 213 447 473 795 866 943 2096 2110 2168", "structure_Å": "Si1 0.00 0.00 2.51; H2 -1.39 0.31 2.05; H3 0.14 0.66 3.85; H4 0.29 -1.45 2.70; I5 2.14 1.40 1.68; Nb(s) 2.73 0.66 -1.13"}}, "notes": ["SiH3I* is taken as it lands from the gas, with no full bond from its Si to the slab. A form with one may be much lower, and may be the one in which it lands on another face.", "In RPBE the reactant lies above the free molecule at this structure, so that method's rates here mean little."], "doubts": ["Some of these results are doubtful; see the notes after them."], "notes_on_the_results": {"doubts": ["On PET-MAD the molecule broke as it landed in 9 of 40 tries, so it probably also has a faster way to split than this one."]}, "run_times": ["a search for a fragment's poses with the learned potential PET-MAD (92 atoms): 251 s on 16 vCPUs (AMD EPYC).", "a search for a step's saddles with the learned potential PET-MAD (92 atoms): 1,065 s on 16 vCPUs (AMD EPYC).", "rev-vdW-DF2 search for a saddle and its ends in our DFT code, with the learned potential PET-MAD choosing the steps, 2 runs (92 atoms): 280 to 650 s each on 16 vCPUs (AMD EPYC).", "rev-vdW-DF2 relaxation of a slab in our DFT code (87 atoms): 33 s on 16 vCPUs (AMD EPYC).", "rev-vdW-DF2 single point on a slab in our DFT code, with a search for lower electronic states, 3 runs (87 to 92 atoms): 16 to 175 s each on 16 vCPUs (AMD EPYC).", "r²SCAN+rVV10 single point on a slab in our DFT code, with a search for lower electronic states, 2 runs (87 to 92 atoms): 89 to 141 s each on 16 vCPUs (AMD EPYC).", "optB88-vdW single point on a slab in our DFT code, with a search for lower electronic states, 2 runs (87 to 92 atoms): 48 to 193 s each on 16 vCPUs (AMD EPYC, Intel Xeon).", "RPBE single point on a slab in our DFT code, with a search for lower electronic states, 2 runs (87 to 92 atoms): 24 to 33 s each on 16 vCPUs (AMD EPYC).", "searches for saddles and their ends with a learned potential, and not DFT (92 atoms): 23 s on one shared H100.", "rev-vdW-DF2 force constants of an adsorbate by finite differences in our DFT code (92 atoms): 490 s on 16 vCPUs (Intel Xeon)."]}